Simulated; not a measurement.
{"material": "amorphous As₁₈Ge₁₁S₄₂Se₂₉", "family": "infrared chalcogenide glasses", "design": {"base": "S", "second": "Ge", "second_percent": 11, "third": "Se", "third_percent": 29, "fourth": "As", "fourth_percent": 18}, "nominal_atomic_percent": {"As": 18.0, "Ge": 11.0, "S": 42.0, "Se": 29.0}, "method": "One cell of this glass, which learned potentials quenched from the melt and DFT then relaxed. One cell's values scatter about the glass's. The melts were cooled under a load, which was chosen to bring six trial glasses near their measured densities. So fast a quench leaves more disorder than a real glass has, and the composition may really crystallise or unmix. VASP then calculated the cells in r²SCAN+rVV10 at one k-point, without spin. A cell counts as relaxed if no force is over 0.15 eV/Å. A learned potential proposes how the ions follow a strain or a field, and directions in which it slides are pinned. That can leave one cell's modulus a fifth too high. The moduli are Voigt's averages, an upper bound. Neighbours are counted within 0.4 Å of the sum of their covalent radii but not across four-membered rings, and their means are over the atoms. The mean bond length averages each kind of bond's median. The formation energy is from the elements' crystals and molecules, whose runs had their own cutoff and k-meshes, with no correction. The electrons' responses are plain r²SCAN's. The spectrum is of independent electrons on a finer mesh, with the empty bands raised by HSE06's shift. Tauc's line is fitted where α is 100,000 to 400,000 per cm. The index is at 1550 nm, from that spectrum alone. The index leaves out the defects' absorption, below the Tauc gap or under 0.25 eV in r²SCAN. A nearly gapless cell's index can be a fifth from the others'.", "check_against_measurements": {"summary": "Against measurements on chalcogenide films and glasses, this method's mean error, and its root-mean-square error in a change, were: density 3% low and 4% (32 cases, and 1 with no value); Young's modulus 14% low and 20% (32 cases); index 7% high and 11% (18 cases); dielectric constant κ 4% high and 24% (8 cases, and 2 with no value); Tauc gap 22% low and 29% (27 cases). Over amorphous materials of all sorts, they were 1% high and 2% for 50 bond lengths, and 1% high and 13% for 53 coordination numbers. Between like materials the Tauc gap did no better than predicting no change. There were too few cases to judge dielectric constant κ. No formation energy or thermal conductivity was compared.", "properties": {"density": {"bar": "met", "least_change_taken_as_resolved": "10%"}, "Young's modulus": {"bar": "missed, with an error in a change of 20%, against a bar of 13% and 44% for predicting no change", "least_change_taken_as_resolved": "22%"}, "refractive index": {"bar": "missed, with an error in a change of 11%, against a bar of 3.5% and 22% for predicting no change", "least_change_taken_as_resolved": "13%"}, "mean bond length": {"bar": "missed, with an error in a change of 2.7% among films, against a bar of 2% and 22% for predicting no change", "least_change_taken_as_resolved": "4%"}, "mean coordination number": {"bar": "missed, with an error in a change of 13% (15% among films), against a bar of 10% and 69% for predicting no change", "least_change_taken_as_resolved": "17%"}}, "failed": {"Tauc gap, between like materials": "an error in a change of 29%, against a bar of 9% and 24% for predicting no change"}}, "atoms_in_the_cell": {"As": 18, "Ge": 11, "S": 42, "Se": 29}, "density_g_per_cm3": 3.362, "youngs_modulus_gpa": 11.113, "mean_coordination": 2.4, "mean_bond_length_angstrom": 2.298, "formation_energy_ev_per_atom": -0.079, "static_dielectric_constant": 7.256, "refractive_index": 2.368, "tauc_gap_ev": 1.89, "bulk_modulus_gpa": 10.906, "shear_modulus_gpa": 4.177, "electronic_dielectric_constant": 5.586, "hse06_gap_between_levels_at_gamma_ev": 2.0, "failures": [], "structure_from_the_learned_potential": {"cubic_cell_side_angstrom": 14.086, "positions_angstrom": {"As": [[8.063, 2.797, 10.372], [10.99, 10.477, 0.931], [1.908, 11.69, 12.477], [3.897, 13.473, 4.893], [0.52, 0.322, 2.144], [3.069, 2.648, 3.184], [5.148, 12.092, 1.56], [8.809, 11.681, 11.455], [6.426, 5.02, 12.063], [10.014, 1.814, 6.527], [3.628, 10.258, 3.961], [11.53, 6.478, 7.321], [6.948, 13.92, 13.611], [1.829, 4.689, 8.478], [13.556, 8.335, 1.494], [6.587, 9.569, 9.7], [4.461, 3.093, 8.624], [12.071, 12.151, 12.599]], "Ge": [[6.975, 6.85, 4.999], [6.616, 1.811, 6.337], [11.977, 4.247, 13.911], [1.994, 0.749, 11.072], [6.18, 4.296, 3.592], [1.749, 7.934, 7.612], [1.457, 10.936, 8.875], [8.656, 2.867, 13.983], [11.582, 13.116, 5.069], [0.033, 3.477, 11.308], [11.96, 5.857, 10.806]], "S": [[0.854, 6.081, 6.891], [13.199, 10.583, 1.527], [13.828, 13.372, 5.245], [13.661, 5.172, 0.964], [6.081, 2.828, 11.509], [11.285, 10.03, 12.781], [2.917, 8.215, 4.674], [11.447, 0.566, 7.778], [2.161, 2.932, 11.502], [13.663, 3.962, 2.703], [11.156, 8.331, 6.099], [5.668, 7.78, 0.215], [11.325, 4.02, 9.634], [10.914, 5.874, 12.778], [11.036, 12.722, 7.201], [6.507, 8.965, 4.385], [10.907, 11.269, 3.998], [6.41, 3.622, 7.585], [12.804, 2.494, 12.784], [2.102, 12.726, 2.204], [13.595, 7.706, 3.7], [8.268, 0.503, 7.008], [0.044, 5.687, 11.376], [7.855, 7.082, 7.055], [7.404, 13.008, 10.211], [5.111, 5.585, 5.048], [1.759, 8.582, 1.577], [4.006, 5.268, 9.051], [2.021, 1.827, 1.382], [0.453, 9.709, 7.299], [1.235, 13.789, 12.886], [0.31, 1.006, 4.322], [7.058, 2.332, 4.235], [6.934, 8.282, 12.838], [9.43, 2.098, 12.06], [3.31, 9.788, 9.552], [4.762, 13.809, 0.143], [7.709, 1.265, 1.111], [1.902, 12.96, 8.008], [7.532, 4.792, 14.025], [4.125, 0.25, 10.878], [3.725, 8.156, 6.565]], "Se": [[10.779, 12.845, 10.718], [6.363, 11.749, 8.708], [5.919, 10.137, 11.979], [8.709, 11.728, 4.14], [10.766, 12.828, 0.486], [0.601, 0.206, 9.187], [8.923, 9.723, 10.045], [5.899, 13.231, 3.569], [10.595, 1.025, 4.319], [4.824, 0.379, 6.911], [1.39, 11.061, 3.515], [7.442, 11.919, 0.793], [8.08, 5.701, 3.253], [2.628, 3.007, 6.995], [7.748, 10.301, 5.689], [8.16, 5.219, 10.399], [3.815, 6.909, 13.255], [9.309, 5.452, 7.213], [0.219, 10.898, 10.878], [11.465, 7.266, 4.187], [11.631, 7.731, 9.439], [2.283, 7.868, 9.923], [2.694, 6.596, 1.16], [1.395, 4.45, 3.749], [3.789, 12.141, 10.914], [10.492, 3.31, 1.366], [4.706, 3.777, 1.786], [3.961, 11.332, 6.07], [13.231, 2.991, 9.135]]}}, "structure_relaxed_by_dft": {"cubic_cell_side_angstrom": 14.189, "positions_angstrom": {"As": [[8.08, 2.748, 10.465], [11.085, 10.54, 0.932], [1.836, 11.87, 12.533], [3.922, 13.572, 5.014], [0.552, 0.35, 2.237], [3.1, 2.682, 3.208], [5.152, 12.232, 1.596], [8.884, 11.857, 11.533], [6.528, 5.043, 12.173], [10.037, 1.774, 6.464], [3.69, 10.386, 4.073], [11.631, 6.392, 7.335], [7.007, 14.037, 13.747], [1.837, 4.82, 8.473], [13.741, 8.491, 1.503], [6.695, 9.696, 9.776], [4.464, 3.141, 8.702], [12.162, 12.291, 12.747]], "Ge": [[7.045, 6.901, 5.069], [6.641, 1.818, 6.396], [12.093, 4.268, 13.981], [2.002, 0.796, 11.073], [6.178, 4.348, 3.672], [1.74, 8.044, 7.675], [1.47, 11.04, 8.938], [8.765, 2.872, 14.078], [11.656, 13.152, 5.093], [0.041, 3.509, 11.339], [12.006, 5.826, 10.84]], "S": [[0.929, 6.206, 6.807], [13.305, 10.723, 1.553], [13.913, 13.382, 5.223], [13.749, 5.21, 0.978], [6.124, 2.863, 11.635], [11.387, 10.151, 12.881], [2.985, 8.337, 4.793], [11.492, 0.584, 7.752], [2.187, 2.996, 11.465], [13.758, 3.955, 2.685], [11.305, 8.232, 6.057], [5.66, 7.775, 0.153], [11.405, 3.939, 9.724], [10.982, 5.854, 12.837], [11.083, 12.833, 7.246], [6.544, 9.032, 4.52], [10.984, 11.258, 4.057], [6.461, 3.614, 7.67], [12.931, 2.519, 12.836], [2.152, 12.855, 2.247], [13.827, 7.801, 3.699], [8.298, 0.445, 6.949], [14.185, 5.725, 11.413], [8.017, 7.097, 7.09], [7.398, 13.194, 10.346], [5.159, 5.648, 5.158], [1.848, 8.676, 1.56], [3.999, 5.329, 9.112], [2.045, 1.84, 1.424], [0.459, 9.838, 7.331], [1.218, 13.98, 12.924], [0.311, 0.978, 4.438], [7.013, 2.346, 4.276], [6.978, 8.296, 12.946], [9.467, 2.051, 12.149], [3.254, 9.841, 9.73], [4.814, 13.951, 0.172], [7.758, 1.321, 1.123], [1.95, 13.068, 8.057], [7.659, 4.816, 14.13], [4.131, 0.253, 10.927], [3.761, 8.302, 6.687]], "Se": [[10.907, 12.99, 10.84], [6.401, 11.912, 8.841], [6.047, 10.186, 12.074], [8.786, 11.714, 4.199], [10.776, 12.894, 0.526], [0.611, 0.214, 9.203], [9.046, 9.954, 10.07], [5.904, 13.306, 3.652], [10.653, 0.935, 4.279], [4.846, 0.412, 7.025], [1.466, 11.139, 3.514], [7.469, 12.063, 0.883], [8.073, 5.741, 3.27], [2.659, 3.053, 7.061], [7.756, 10.389, 5.803], [8.247, 5.174, 10.475], [3.822, 6.768, 13.342], [9.381, 5.395, 7.212], [0.154, 11.099, 10.893], [11.737, 7.193, 4.158], [11.576, 7.67, 9.444], [2.15, 7.925, 10.009], [2.725, 6.645, 1.177], [1.371, 4.453, 3.76], [3.78, 12.25, 11.02], [10.635, 3.261, 1.331], [4.73, 3.849, 1.829], [3.971, 11.431, 6.216], [13.343, 3.006, 9.171]]}}, "run_times": ["melt and quench on a learned NEP in LAMMPS, and an anneal on PET-MAD-S 1.6, 6 runs (100 atoms): 1,152 to 1,545 s each on 4 vCPUs (AMD EPYC).", "r²SCAN+rVV10 relaxation in VASP, 6 runs (100 atoms): 419 to 4,824 s each on 16 vCPUs (AMD EPYC, Intel Xeon).", "r²SCAN response to a field in VASP, 4 runs (100 atoms): 1,569 to 3,846 s each on 16 vCPUs (AMD EPYC, Intel Xeon).", "r²SCAN+rVV10 force constants in VASP, 4 runs (100 atoms): 547 to 569 s each on 16 vCPUs (AMD EPYC, Intel Xeon).", "r²SCAN+rVV10 elastic constants in VASP, 6 runs (100 atoms): 785 to 1,453 s each on 16 vCPUs (AMD EPYC, Intel Xeon).", "HSE06 levels in VASP, 4 runs (100 atoms): 153 to 309 s each on 16 vCPUs (AMD EPYC).", "r²SCAN optical spectrum in VASP, 4 runs (100 atoms): 480 to 567 s each on 16 vCPUs (AMD EPYC)."]}